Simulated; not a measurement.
{"formula": "Ba4AgAu3", "space_group": "Pm", "property": "Bader charges", "method": {"name": "r²SCAN, with Bader's analysis of the density", "program": "our DFT code", "known_error": "In our tests on over 100 crystals, our DFT code's and VASP's mean charges of an element differed by 0.01 e in the median, and by about 0.3 e at most, in perchlorates, where our DFT code's match a calculation with all the electrons."}, "notes": ["A Bader charge is not an oxidation state: in a salt it's usually smaller, and in an alloy it also counts how the atoms share the space.", "Our own script averages the atoms' charges, and gives any maximum of the density on a bond between two like atoms of a non-metal or metalloid to those atoms.", "Electrons between the atoms, as in an electride, count as an atom's unless the density has a maximum there.", "The values leave out spin–orbit coupling."], "structure": {"cell": {"a": 6.466, "b": 4.979, "c": 8.47, "beta": 90.32}, "sites": [["Ba", "1a", 0, 0, 0], ["Ba", "1a", 0.2213, 0, 0.4925], ["Ba", "1b", 0.4883, 0.5, 0.8701], ["Ba", "1b", 0.7183, 0.5, 0.3592], ["Ag", "1a", 0.7368, 0, 0.6481], ["Au", "1a", 0.4984, 0, 0.1417], ["Au", "1b", 0.2185, 0.5, 0.2205], ["Au", "1b", 0.9788, 0.5, 0.7164]], "relaxed_in": "r²SCAN", "starting_structure": "a calculated one from the Open Quantum Materials Database"}, "values": {"mean_charges_e": {"Ba": 1.17, "Ag": -0.93, "Au": -1.25}, "mean_basin_volumes_Å3": {"Ba": 31.0, "Ag": 35.3, "Au": 37.8}}, "ground_state": {"method": "r²SCAN", "program": "our DFT code", "energy_above_hull_meV_per_atom": 0, "magnetic_order": "none"}, "run_times": {"this_property": ["Our DFT code, r²SCAN single point with Bader charges (8 atoms, 320 k-points): 51 s on 16 vCPUs (Intel Xeon)."]}}